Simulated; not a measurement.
{"formula": "Sr3Al2Ge2", "space_group": "Immm", "property": "shifts of the vibrations at Γ with pressure", "method": {"name": "harmonic modes at Γ, from force constants by perturbation theory in r²SCAN, in cells with 2% less and more volume, with the shape and atoms relaxed", "program": "The DFT code, with our own scripts for the modes and their slopes", "known_error": "In our only test on a metal, Sb, the slope was nearly twice the measured one, while in 14 insulators without moments, half of 62 measured slopes, all under 10 cm⁻¹ per GPa, were met within 0.4."}, "notes": ["A Grüneisen parameter is −d ln ν/d ln V, and a slope is that times the frequency over the bulk modulus, both at zero pressure and 0 K.", "In our tests, two codes' Grüneisen parameters differed by up to 0.15 for lines above 170 cm⁻¹, and mostly by up to 0.4 for those from 90 to 150, and none under 90 was compared. For a line near 90 cm⁻¹ that pressure softens fast, they were −5.9 and −4.4.", "In our tests on 20 non-magnetic metals in r²SCAN, 1.5 times the k-points along each axis changed the highest line's Grüneisen parameter by 3% or less in 18, and by 10 and 14% in the other two.", "The k-points can move a metal's low modes far: in our tests a denser mesh raised one by half in one metal, and made a large imaginary one real in another."], "caution": "Some of these results are doubtful; see the notes after them.", "structure": {"cell": {"a": 4.234, "b": 4.87, "c": 19.234}, "sites": [["Sr", "2a", 0, 0, 0], ["Sr", "4j", 0.5, 0, 0.1844], ["Al", "4i", 0, 0, 0.4336], ["Ge", "4j", 0.5, 0, 0.3595]], "relaxed_in": "r²SCAN", "starting_structure": "a calculated one from the Materials Project"}, "values": {"highest_mode_slope_cm-1_per_GPa": 9.3, "highest_mode_gruneisen_parameter": 1.04, "least_gruneisen_parameter_of_modes_from_50_cm-1": 0.5, "modes": [{"frequency_cm-1": 67, "symmetry": "B3g", "allowed_in": "Raman", "gruneisen_parameter": 0.6, "slope_cm-1_per_GPa": 0.9, "kinetic_energy_and_motion": "Ge 67%, Sr 29%"}, {"frequency_cm-1": 73, "symmetry": "B2g", "allowed_in": "Raman", "gruneisen_parameter": 0.5, "slope_cm-1_per_GPa": 0.9, "kinetic_energy_and_motion": "Sr 71%, Ge 24%"}, {"frequency_cm-1": 87, "symmetry": "B3u", "allowed_in": "infrared", "gruneisen_parameter": 1.4, "slope_cm-1_per_GPa": 2.9, "kinetic_energy_and_motion": "Sr 85%"}, {"frequency_cm-1": 89, "symmetry": "B2u", "allowed_in": "infrared", "gruneisen_parameter": 1.7, "slope_cm-1_per_GPa": 3.4, "kinetic_energy_and_motion": "Sr 79%, Ge 18%"}, {"frequency_cm-1": 101, "symmetry": "B1u", "allowed_in": "infrared", "gruneisen_parameter": 1.4, "slope_cm-1_per_GPa": 3.3, "kinetic_energy_and_motion": "Sr 90%"}, {"frequency_cm-1": 118, "symmetry": "Ag", "allowed_in": "Raman", "gruneisen_parameter": 1.9, "slope_cm-1_per_GPa": 5.0, "kinetic_energy_and_motion": "Sr 93%"}, {"frequency_cm-1": 119, "symmetry": "B3g", "allowed_in": "Raman", "gruneisen_parameter": 1.8, "slope_cm-1_per_GPa": 5.0, "kinetic_energy_and_motion": "Sr 56%, Ge 33%"}, {"frequency_cm-1": 120, "symmetry": "B2u", "allowed_in": "infrared", "gruneisen_parameter": 1.8, "slope_cm-1_per_GPa": 4.8, "kinetic_energy_and_motion": "Ge 50%, Sr 49%"}, {"frequency_cm-1": 121, "symmetry": "B2g", "allowed_in": "Raman", "gruneisen_parameter": 1.4, "slope_cm-1_per_GPa": 4.0, "kinetic_energy_and_motion": "Ge 56%, Sr 28%, Al 16%"}, {"frequency_cm-1": 124, "symmetry": "B1u", "allowed_in": "infrared", "gruneisen_parameter": 2.1, "slope_cm-1_per_GPa": 5.9, "kinetic_energy_and_motion": "Sr 51%, Ge 45%"}, {"frequency_cm-1": 129, "symmetry": "B3u", "allowed_in": "infrared", "gruneisen_parameter": 1.5, "slope_cm-1_per_GPa": 4.3, "kinetic_energy_and_motion": "Sr 56%, Ge 37%"}, {"frequency_cm-1": 142, "symmetry": "Ag", "allowed_in": "Raman", "gruneisen_parameter": 1.1, "slope_cm-1_per_GPa": 3.6, "kinetic_energy_and_motion": "Ge 91%"}, {"frequency_cm-1": 175, "symmetry": "B3g", "allowed_in": "Raman", "gruneisen_parameter": 1.26, "slope_cm-1_per_GPa": 5.1, "kinetic_energy_and_motion": "Al 84%, Sr 16%"}, {"frequency_cm-1": 200, "symmetry": "B2u", "allowed_in": "infrared", "gruneisen_parameter": 1.13, "slope_cm-1_per_GPa": 5.2, "kinetic_energy_and_motion": "Al 84%, Sr 15%"}, {"frequency_cm-1": 267, "symmetry": "B1u", "allowed_in": "infrared", "gruneisen_parameter": 0.85, "slope_cm-1_per_GPa": 5.2, "kinetic_energy_and_motion": "Al 82%, Ge 16%; stretches Al–Ge"}, {"frequency_cm-1": 295, "symmetry": "B3u", "allowed_in": "infrared", "gruneisen_parameter": 1.32, "slope_cm-1_per_GPa": 8.9, "kinetic_energy_and_motion": "Al 75%, Ge 23%; stretches Al–Ge"}, {"frequency_cm-1": 301, "symmetry": "B2g", "allowed_in": "Raman", "gruneisen_parameter": 1.15, "slope_cm-1_per_GPa": 7.9, "kinetic_energy_and_motion": "Al 80%, Ge 20%; stretches Al–Ge"}, {"frequency_cm-1": 388, "symmetry": "Ag", "allowed_in": "Raman", "gruneisen_parameter": 1.04, "slope_cm-1_per_GPa": 9.3, "kinetic_energy_and_motion": "Al 97%; stretches Al–Ge"}], "bulk_modulus_GPa": 44, "percent_change_of_axes_for_1_percent_of_volume": {"a": 0.27, "b": 0.41, "c": 0.32}}, "ground_state": {"method": "r²SCAN", "program": "dft", "energy_above_hull_meV_per_atom": 0, "magnetic_order": "none"}, "notes_on_the_results": {"notes": ["If it's really a metal, free electrons largely hide the infrared lines.", "A separate calculation of its harmonic spectrum, by frozen waves, found no imaginary mode at its own wavevectors."]}, "run_times": {"this_property": ["r²SCAN relaxation in a fixed cell, 6 runs (7 atoms, 480 k-points): from 7 s (1 step) to 15 s (4 steps) on 16 vCPUs (AMD EPYC), summing to 75 s.", "r²SCAN DFPT Γ-point phonons with their ground state, 3 runs (7 atoms, 480 k-points): 9.0 to 11 min each on 16 vCPUs (AMD EPYC), summing to 29 min.", "Together these used 8.0 vCPU-hours."]}}